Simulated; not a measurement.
{"step": "a step that breaks N169–Si188, Si199–Si213 and H245–H246 and forms Si188–H245 and Si199–H246, which the search gave in place of the N vacancy + H₂ → 2 H on its cations, in a cell of charge +1", "site": "a vacancy of N", "place": "1.4 Å into the amorphous Si₂N₂O from interface 1, Si(001) under Si₂N₂O", "stack": "Si₂N₂O on Si(001)", "model": "The clean cell has 244 atoms and is 11.5 × 11.5 Å in the plane. It repeats 18 Å of Si and 10 Å of amorphous Si₂N₂O, with no vacuum. In the plane the Si has r²SCAN's lattice constant (a = 5.444 Å). The film is one small, fully bonded network of about 2.9 g/cm³, which stands in for the glass. The channel's atoms with one, two and three bonds to O or N number 2, 6 and 1 at interface 1, and 2, 6 and 1 at interface 2. The cell is one of 48 networks that were annealed by switching bonds under a model of springs, with eight H atoms on chosen sorts of site. The learned potential PET-MAD relaxed the lowest, and r²SCAN chose among eight for a low energy, a clean gap, a small field in the channel and a usual density. The first choice broke bonds as it aged, and this is a later one. The cell was aged until 47 anneals and pushes with PET-MAD proposed nothing that r²SCAN put 0.01 eV lower. r²SCAN then relaxed its atoms and its period. A real interface has many local structures, and this is only one.", "method": "Plane-wave PAW DFT in our DFT code, with waves that fade out about a cutoff of 510 eV and end at 561, the one k-point (¼, ¼, ¼) and 0.01 eV of Gaussian smearing. A model of springs sketched routes for this step, with its possible partners and the sides from which they meet. PET-MAD and another learned potential followed those, and proposed 2 routes. The meta-GGA r²SCAN took a single point at each one's top, and relaxed the ends of each, with all atoms free in a fixed lattice. It ran a climbing-image nudged elastic band of five inner images on 1 of them. The screened hybrid HSE06 then relaxed that route's ends and band again. The values in the double range-separated hybrid HISS are single points on HSE06's structures. A charge's periodic images are removed by this study's own solution of Komsa and Pasquarello's model for layered dielectrics. A band edge is the bulk's in the same functional, lined up by the potential in its layer. Every functional's start, top and end were solved with a search for lower electronic states. This is one step at one site of one model, and another mechanism can be lower. The energies have no vibrations, tunnelling or temperature.", "known_errors": "Against 10 measured activation energies of H₂'s reaction with dangling bonds and of the H's loss, with zero-point terms, HSE06 was 0.35 eV off on average (16% of their size). That missed our marks, but beat predicting no change between like cases. The others' mean misses were: HISS 0.36 eV (17%), r²SCAN 0.39 eV (18%). At the Si and Ge of a channel, its barriers counted from H₂ in the gas were on average 0.33 eV too low (21%), and its energies to free an H atom 0.48 eV too high (18%). Some of the measured barriers count from H₂ dissolved in the oxide, which could move that first error by 0.1 eV (6%) either way. Those are all in Si, SiGe, SiC or SiO₂, and no other material's, passivant's or step's energy was checked. In 162 cases drawn at random, a wider search from another seed found a top over 0.1 eV lower in r²SCAN for 11, by up to 1.05 eV (65% of its barrier). In 124 cases, VASP's r²SCAN barrier on the same structures differed by 0.01 eV on average (0.9%).", "notes": ["The path was begun for the named step, so a more direct one between these ends can be much lower.", "In HSE06 and r²SCAN the step between the relaxed ends differs from its name, as N169–Si188 also breaks, Si199–Si213 also breaks, Si199–H246 also forms, Si199–H245 is parted at both ends and Si213–H246 is parted at both ends."], "conventions": "The reaction energy is the end's less the start's. Each is this route's own local minimum, with the reactants or the products side by side, and their lowest form can lie well under it. Atoms keep their numbers in the clean stack, but for added ones and the site's own H, which follow those, and z runs across the layers. Each near atom is given in one periodic image, so a bond may cross the cell's edge. An IAO charge is an atom's charge in our DFT code's intrinsic atomic orbitals. This thin cell's gap is wider than the bulk's, so it can hold a carrier on atoms that it would leave in a thick layer.", "bonds_in_HSE06": {"broken": ["N169–Si188", "Si199–Si213", "H245–H246"], "formed": ["Si188–H245", "Si199–H246"]}, "barrier_eV": {"HSE06": 1.04, "HISS": 1.18, "r²SCAN": 0.95}, "reverse_barrier_eV": {"HSE06": 1.18, "HISS": 1.4, "r²SCAN": 1.2}, "reaction_energy_eV": {"HSE06": -0.14, "HISS": -0.22, "r²SCAN": -0.25}, "agreement_of_the_functionals": {"spread_of_the_barrier": "0.23 eV, or 22% of HSE06's barrier", "all_give_the_reaction_energy_one_sign": true}, "paths": {"HSE06": {"distance_along_it_angstrom": [0.0, 0.8, 1.57, 2.43, 3.09, 3.76, 4.34], "uncorrected_energy_eV": [0.0, 0.11, 0.37, 1.03, 0.3, -0.08, -0.13], "lengths_angstrom": {"N169–Si188": [1.84, 1.85, 1.87, 2.09, 2.37, 2.75, 2.88], "Si188–H245": [2.73, 2.41, 2.03, 1.61, 1.45, 1.45, 1.45], "Si199–Si213": [2.51, 2.52, 2.55, 2.83, 3.1, 3.27, 3.38], "Si199–H245": [3.15, 3.06, 2.78, 2.55, 2.59, 2.59, 2.61], "Si199–H246": [2.63, 2.39, 2.25, 1.8, 1.54, 1.51, 1.49], "Si213–H246": [2.8, 2.55, 2.27, 1.96, 1.81, 1.84, 2.01], "H245–H246": [0.74, 0.74, 0.75, 0.99, 1.59, 1.85, 1.88]}}, "r²SCAN": {"distance_along_it_angstrom": [0.0, 0.6, 1.26, 1.64, 2.39, 3.35, 4.18], "uncorrected_energy_eV": [0.0, 0.07, 0.27, 0.44, 0.94, -0.05, -0.24], "lengths_angstrom": {"N169–Si188": [1.85, 1.85, 1.87, 1.88, 2.11, 2.59, 2.91], "Si188–H245": [2.71, 2.52, 2.18, 2.0, 1.61, 1.45, 1.45], "Si199–Si213": [2.51, 2.52, 2.54, 2.57, 2.83, 3.19, 3.34], "Si199–H245": [3.16, 3.11, 2.9, 2.74, 2.55, 2.58, 2.63], "Si199–H246": [2.63, 2.44, 2.29, 2.19, 1.8, 1.53, 1.5], "Si213–H246": [2.82, 2.63, 2.4, 2.23, 1.98, 1.8, 1.92], "H245–H246": [0.74, 0.74, 0.75, 0.76, 0.98, 1.75, 1.91]}}}, "hydrogen's_vibrations_in_r²SCAN": {"moving_atoms_with_all_others_held": ["H245", "H246"], "harmonic_modes_per_cm": {"start": [352, 364, 452, 515, 729, 4362], "top": ["277i", 819, 916, 1226, 1479, 1809], "end": [576, 814, 964, 985, 1981, 2336]}, "zero_point_energy_to_add_eV": {"barrier": {"H": -0.033, "D": -0.023}, "reverse_barrier": {"H": -0.087, "D": -0.062}, "reaction_energy": {"H": 0.055, "D": 0.039}}}, "rates": {"about": "Estimates as (kT/h) exp(−barrier/kT), with any zero-point term above, and with no entropy or tunnelling. They are for atoms that already lie as at that end, so the supply of a reactant isn't in them. A barrier under 0.15 eV has none, nor has a path with no top between its ends, or an end that is held or that lies over a dip. The isotope ratio is from the harmonic partition functions of the modes above. An error of 0.1 eV is a factor of 18 at 125 °C, and of 6 at 400 °C.", "forward at 125 °C": {"log10_per_second": {"HSE06": 0.2, "HISS": -1.6, "r²SCAN": 1.3}, "spread_in_decades": 2.9, "rate_over_that_with_D_for_every_moving_H": 2.4}, "forward at 400 °C": {"log10_per_second": {"HSE06": 5.6, "HISS": 4.6, "r²SCAN": 6.3}, "spread_in_decades": 1.7, "rate_over_that_with_D_for_every_moving_H": 2.1}, "reverse at 125 °C": {"log10_per_second": {"HSE06": -0.9, "HISS": -3.7, "r²SCAN": -1.2}, "spread_in_decades": 2.8, "rate_over_that_with_D_for_every_moving_H": 2.4}, "reverse at 400 °C": {"log10_per_second": {"HSE06": 5.0, "HISS": 3.3, "r²SCAN": 4.8}, "spread_in_decades": 1.7, "rate_over_that_with_D_for_every_moving_H": 1.8}}, "electrons_in_HSE06": {"gap of Si, eV": 1.13, "start": {"iao_charges": {"H245": 0.04, "H246": -0.03, "Si199": 1.08, "Si213": 0.79, "Si188": 1.57}}, "top": {"iao_charges": {"H245": -0.15, "H246": 0.04, "Si199": 1.17, "Si213": 0.93, "Si188": 1.45}}, "end": {"iao_charges": {"H245": -0.2, "H246": -0.18, "Si199": 1.33, "Si213": 1.06, "Si188": 1.38}}}, "ends_in_HSE06": {"start": [{"atom": "H245", "bonds_angstrom": {"H246": 0.744}}, {"atom": "H246", "bonds_angstrom": {"H245": 0.744}}, {"atom": "Si199", "bonds_angstrom": {"N146": 1.719, "N141": 1.798, "N128": 1.816, "Si213": 2.506}, "bond_angles_degrees": [86.4, 93.8, 97.9, 122.5, 124.7, 127.6]}, {"atom": "Si213", "bonds_angstrom": {"N123": 1.75, "N165": 1.806, "Si113": 2.317, "Si199": 2.506}, "bond_angles_degrees": [98.6, 100.1, 103.1, 111.4, 120.2, 122.3]}, {"atom": "Si188", "bonds_angstrom": {"O221": 1.634, "N122": 1.698, "N121": 1.699, "N169": 1.844}, "bond_angles_degrees": [89.6, 98.9, 109.9, 112.5, 115.9, 123.7]}], "end": [{"atom": "H245", "bonds_angstrom": {"Si188": 1.454}}, {"atom": "H246", "bonds_angstrom": {"Si199": 1.486}}, {"atom": "Si199", "bonds_angstrom": {"H246": 1.486, "N146": 1.699, "N141": 1.732, "N128": 1.753}, "bond_angles_degrees": [90.6, 101.2, 104.7, 108.9, 120.2, 131.6]}, {"atom": "Si213", "bonds_angstrom": {"N123": 1.687, "N165": 1.725, "Si113": 2.288}, "bond_angles_degrees": [107.3, 119.0, 130.2]}, {"atom": "Si188", "bonds_angstrom": {"H245": 1.454, "O221": 1.645, "N121": 1.723, "N122": 1.764}, "bond_angles_degrees": [97.9, 106.9, 107.9, 112.1, 114.6, 115.9]}]}, "near_atoms_in_HSE06_angstrom": {"start": {"H246": [-0.28, -1.3, -0.66], "H245": [-0.4, -1.96, -0.35], "Si199": [-1.31, 1.05, -0.08], "Si213": [1.06, 1.16, -0.89], "Si188": [1.2, -1.47, 1.81], "N141": [-2.0, -0.29, 0.9], "N122": [1.08, 0.14, 2.34], "O221": [2.09, -1.62, 0.45], "N165": [2.46, 1.11, 0.24], "Si113": [0.95, -0.31, -2.68], "N146": [-1.49, 2.7, 0.36], "N121": [-0.02, -2.63, 2.02], "Si182": [2.56, 0.95, 1.93], "N128": [-2.83, 1.27, -1.06], "Si215": [-2.98, -1.49, 0.06], "N123": [1.21, 2.81, -1.43], "Si186": [-2.34, -0.16, 2.56], "N134": [-2.9, -1.53, -1.66], "Si111": [0.83, -2.83, -2.57], "Si112": [-3.01, 0.13, -2.38], "O227": [0.55, -3.72, -1.17], "Si104": [-1.06, 0.45, -3.74], "Si195": [-1.74, -2.91, 2.24], "N158": [-2.6, -3.08, 0.71], "Si189": [-3.11, 2.78, -0.21], "Si184": [1.76, 3.84, -0.16], "N169": [2.28, -2.43, 2.96], "Si190": [3.89, 2.03, -0.16], "H170": [1.99, -2.19, 3.91], "Si206": [1.06, -3.86, 2.55], "O236": [4.37, 1.56, -1.61], "Si183": [3.99, -1.64, 2.81]}, "top, those over 0.1 Å from the start": {"H246": [0.0, 0.0, 0.0], "H245": [0.1, -0.95, 0.28], "Si199": [-1.46, 1.04, -0.05], "Si213": [1.21, 1.2, -0.97], "Si188": [1.02, -1.4, 1.51], "N141": [-2.11, -0.3, 0.9], "O221": [2.16, -1.65, 0.35], "H170": [1.86, -2.02, 3.78]}, "end, those over 0.1 Å from the start": {"H246": [-0.41, 0.73, -0.73], "H245": [-0.06, -0.97, -0.01], "Si199": [-1.7, 1.06, -0.07], "Si213": [1.5, 1.21, -1.16], "Si188": [0.73, -1.28, 1.17], "N141": [-2.18, -0.28, 0.92], "N122": [1.03, 0.15, 2.17], "N165": [2.61, 1.07, 0.16], "N146": [-1.6, 2.73, 0.26], "Si182": [2.57, 0.84, 1.88], "N128": [-3.14, 1.31, -1.03], "Si215": [-3.08, -1.52, 0.08], "N123": [1.36, 2.85, -1.52], "Si112": [-3.13, 0.16, -2.36], "Si104": [-1.14, 0.51, -3.7], "Si189": [-3.27, 2.88, -0.22], "N169": [2.38, -2.6, 3.14], "Si190": [4.01, 2.06, -0.14], "H170": [2.02, -2.27, 4.03], "Si206": [1.14, -3.7, 2.58], "O236": [4.5, 1.58, -1.6], "Si183": [3.87, -1.75, 2.85]}}, "run_times": ["r²SCAN relaxation in our DFT code (244 atoms): 43 s on 16 vCPUs (AMD EPYC).", "r²SCAN single point with a search for lower states in our DFT code, 4 runs (244 to 245 atoms): 87 to 301 s each on 16 vCPUs (AMD EPYC, Intel Xeon).", "sketches of the reaction's routes from a model of springs: 4 s on 2 vCPUs (AMD EPYC).", "searches for saddles and their ends with a learned potential, and not DFT (245 atoms): 20 s on one shared H100.", "r²SCAN single point in our DFT code, 2 runs (245 atoms): 26 to 29 s each on 16 vCPUs (AMD EPYC).", "r²SCAN relaxation of a reaction's end in our DFT code, 4 runs (245 atoms): 77 to 171 s each on 16 vCPUs (Intel Xeon).", "search of the reaction's routes with the learned potential PET-MAD (245 atoms): 928 s on 16 vCPUs (Intel Xeon).", "r²SCAN elastic band in our DFT code (245 atoms): 1,643 s on 16 vCPUs (Intel Xeon).", "HSE06 relaxation in our DFT code (244 atoms): 251 s on 16 vCPUs (AMD EPYC).", "HSE06 single point with a search for lower states in our DFT code (244 atoms): 364 s on 32 vCPUs (AMD EPYC).", "HSE06 relaxation of a reaction's end in our DFT code, 2 runs (245 atoms): 14 to 15 s each on one H100.", "HSE06 elastic band in our DFT code (245 atoms): 78 s on one H100.", "HSE06 single point with a search for lower states in our DFT code, 3 runs (245 atoms): 30 to 34 s each on one H100.", "HISS single point with a search for lower states in our DFT code, 3 runs (245 atoms): 46 to 57 s each on one H100.", "HISS single point with a search for lower states in our DFT code (244 atoms): 365 s on 32 vCPUs (AMD EPYC).", "r²SCAN displacements of hydrogen in our DFT code, 3 runs (245 atoms): 273 to 625 s each on 16 vCPUs (AMD EPYC)."]}